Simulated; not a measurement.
{"formula": "RhPtGaAl", "space_group": "P4mm", "property": "relaxed structure and formation energy", "method": {"name": "r²SCAN", "program": "our DFT code", "known_error": "On alloys and other crystals with few anions or none in our tests, it missed measured formation enthalpies by 0.05 eV per atom and volumes by 1.5% on average. Its competing phases and elements may have used any of our builds. Put on one zero, their energies agreed within 0.13 meV per atom in nine of ten, but about one magnetic run in fifty ended in another state."}, "notes": ["A learned potential took the relaxation's first steps, and DFT finished it. No distortion of lower symmetry was looked for, except any that an order of spins or orbitals brings, so the crystal may be unstable against one.", "The values with spin–orbit coupling rest on a further run, with no atom moved. All the others leave it out. In our tests on six compounds, our DFT code and VASP differed by 0.01 eV per atom on average in the coupling's effect on the formation energy.", "The hull is built from a list of measured and predicted phases of these elements, in the same method. Most of those were relaxed by a learned potential and then loosely by DFT, which in a few left the potential's cell as it was.", "In our tests the cohesive energies of 22 transition metals missed by 0.4 eV per atom on average, and a compound carries its elements' errors in proportion.", "The states at the Fermi level are averaged over about 0.1 eV.", "The formation energy is relative to fcc Rh, fcc Pt, α-Ga and fcc Al.", "Our list of phases has no other structure of this formula, so none was compared."], "caution": "Some of these results are doubtful; see the notes after them.", "values": {"formation_energy_eV_per_atom": -0.833, "energy_above_hull_meV_per_atom": 104, "cohesive_energy_eV_per_atom": 5.22, "band_gap_eV": 0.0, "states_at_fermi_level_per_eV_per_atom": 0.38, "unenhanced_sommerfeld_coefficient_mJ_per_K2_per_mol_of_atoms": 0.9, "density_g_per_cm3": 11.72, "volume_Å3_per_atom": 13.99, "magnetic_order": "none", "formation_energy_with_spin_orbit_eV_per_atom": -0.814, "band_gap_with_spin_orbit_eV": 0.0, "states_at_fermi_level_with_spin_orbit_per_eV_per_atom": 0.39, "dimensions_of_bonding": 3, "is_polar": true, "nearest_neighbours_Å": {"Rh–Ga": 2.61, "Rh–Al": 2.62, "Pt–Al": 2.64}, "neighbours": {"Rh": "4 Ga at 2.61 Å, 4 Al at 2.62 Å, 2 Pt at 2.86 and 2.89 Å and 4 Rh at 3.12 Å", "Pt": "4 Al at 2.64 Å, 4 Ga at 2.67 Å, 2 Rh at 2.86 and 2.89 Å and 4 Pt at 3.12 Å", "Ga": "4 Rh at 2.61 Å, 4 Pt at 2.67 Å and 2 Al at 2.80 and 2.95 Å", "Al": "4 Rh at 2.62 Å, 4 Pt at 2.64 Å and 2 Ga at 2.80 and 2.95 Å"}, "shortest_distances_of_other_pairs_Å": {"Ga–Ga": 3.12, "Al–Al": 3.12}, "lowest_mixture_of_other_formulas": [{"formula": "RhAl", "space_group": "Pm-3m", "share_of_atoms": 0.5, "formation_energy_eV_per_atom": -1.167, "structure_is_from": "the Materials Project"}, {"formula": "PtGa", "space_group": "P6_3/mmc", "share_of_atoms": 0.5, "formation_energy_eV_per_atom": -0.708, "structure_is_from": "Alexandria"}], "energy_above_that_mixture_meV_per_atom": 104}, "structure": {"cell": {"a": 3.12, "c": 5.749}, "sites": [["Rh", "1a", 0, 0, 0], ["Pt", "1a", 0, 0, 0.4978], ["Ga", "1b", 0.5, 0.5, 0.7589], ["Al", "1b", 0.5, 0.5, 0.2455]], "relaxed_in": "r²SCAN", "before_relaxation": {"source": "a calculated one from the Alexandria database", "space_group": "P4mm", "cell": {"a": 3.151, "c": 5.797}, "sites": [["Rh", "1a", 0, 0, 0], ["Pt", "1a", 0, 0, 0.4958], ["Ga", "1b", 0.5, 0.5, 0.7567], ["Al", "1b", 0.5, 0.5, 0.2454]]}}, "notes_on_the_results": {"notes": ["In a separate calculation of its elastic constants at 0 K, a strain lowered the structure's energy, so it came out mechanically unstable. These values are for it undistorted.", "No lower state came from starting with parallel or opposed spins."]}, "run_times": {"relaxation_and_ground_state": ["The learned potential PET-MAD, first guess at the structure, which DFT may not use (4 atoms): 9 s on 4 vCPUs (AMD EPYC).", "Our DFT code, r²SCAN single point, 9 runs: from 8 s (4 atoms, 576 k-points, light settings) to 33 s (8 atoms, 288 k-points, spin-polarised, light settings) on 4 vCPUs (Intel Xeon), summing to 2.6 min.", "Our DFT code, r²SCAN relaxation (4 atoms, 648 k-points, 5 steps): 14 s on 4 vCPUs (Intel Xeon).", "Our DFT code, r²SCAN relaxation (4 atoms, 3,600 k-points, 4 steps): 12 s on 16 vCPUs (Intel Xeon).", "Our DFT code, r²SCAN single point with band energies (4 atoms, 810 k-points, bands at 337 k-points): 20 s on 4 vCPUs (Intel Xeon).", "Our DFT code, r²SCAN single point with density of states (4 atoms, 2,744 k-points): 33 s on 4 vCPUs (Intel Xeon).", "Our DFT code, r²SCAN+SOC single point with density of states (4 atoms, 2,744 k-points): 19 s on 16 vCPUs (Intel Xeon).", "Together these used 24 vCPU-minutes."]}}